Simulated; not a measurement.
{"series": "Ions by the loss of Cl from MCl3(py), in the gas", "what_changes": "the central atom, M", "about": "These values are gathered from the members' own records, and the series may have further members that aren't given here. A pair of members is compared in the methods that have both. The methods disagree on it if two put it in opposite orders, each by more than any stated margin, and it's otherwise too close to tell if one is within that margin. Signs are counted likewise. A percentage is null where the mean size is within the margin. Agreement between methods doesn't show that they're right.", "quantities": [{"quantity": "the threshold at 0 K of dissociative attachment, with the electron on what is lost, in eV", "methods_and_checks": ["A threshold is the least energy that an electron has to bring for the parts at rest, with no barrier or resonance calculated, and a negative one means that the step gives out energy. Single points in PySCF, in a triple-zeta basis with diffuse functions (quadruple zeta for CCSD(T)), on ωB97X-D3(BJ) structures, with a shared spin–orbit shift and, unless the value is vertical, zero-point energy. A member may never have been made. Each ion has the lowest form that any start reached. Other isomers weren't searched for, and may lie lower. Thresholds of attachment aren't checked against measurements."], "members": [{"member": "e⁻ + ScCl3(py) → ScCl2(py) + Cl⁻", "note": "The methods disagree on the form of ScCl2(py): another is lower in r²SCAN-D4, by up to 0.16 eV.", "ωB97M-V": 1.61, "PBE0-D3(BJ)": 1.68, "r²SCAN-D4": 1.74, "B2GP-PLYP-D3(BJ)": 1.86}, {"member": "e⁻ + YCl3(py) → YCl2(py) + Cl⁻", "note": "YCl2(py) has 5 further Y–C contacts at a bonding distance (2.59, 2.61, 2.69 Å).", "ωB97M-V": 1.64, "PBE0-D3(BJ)": 1.64, "r²SCAN-D4": 1.58, "B2GP-PLYP-D3(BJ)": 1.78}, {"member": "e⁻ + LaCl3(py) → LaCl2(py) + Cl⁻", "note": "LaCl2(py) has 5 further La–C contacts at a bonding distance (2.77, 2.78, 2.86, 2.87 Å).", "ωB97M-V": 1.47, "PBE0-D3(BJ)": 1.48, "r²SCAN-D4": 1.42, "B2GP-PLYP-D3(BJ)": 1.59}, {"member": "e⁻ + BCl3(py) → BCl2(py) + Cl⁻", "ωB97M-V": 0.14, "PBE0-D3(BJ)": 0.06, "r²SCAN-D4": -0.05, "B2GP-PLYP-D3(BJ)": 0.28, "CCSD(T)": 0.21}, {"member": "e⁻ + AlCl3(py) → AlCl2(py) + Cl⁻", "ωB97M-V": 1.88, "PBE0-D3(BJ)": 1.69, "r²SCAN-D4": 1.65, "B2GP-PLYP-D3(BJ)": 1.82, "CCSD(T)": 1.84}, {"member": "e⁻ + GaCl3(py) → GaCl2(py) + Cl⁻", "ωB97M-V": 0.91, "PBE0-D3(BJ)": 0.91, "r²SCAN-D4": 0.85, "B2GP-PLYP-D3(BJ)": 1.0}, {"member": "e⁻ + InCl3(py) → InCl2(py) + Cl⁻", "ωB97M-V": 0.47, "PBE0-D3(BJ)": 0.44, "r²SCAN-D4": 0.38, "B2GP-PLYP-D3(BJ)": 0.5}, {"member": "e⁻ + SbCl3(py) → SbCl2(py) + Cl⁻", "ωB97M-V": -0.13, "PBE0-D3(BJ)": -0.07, "r²SCAN-D4": -0.08, "B2GP-PLYP-D3(BJ)": -0.07, "CCSD(T)": -0.06}], "agreement": {"margin": 0.05, "all methods": {"on_each_member's_sign": {"agree": 7, "disagree": 0, "too_close_to_tell": 1}, "on_each_pair's_order": {"agree": 24, "disagree": 1, "too_close_to_tell": 3}}, "PBE0-D3(BJ) against ωB97M-V": {"on_each_member's_sign": {"agree": 8, "disagree": 0}, "on_each_pair's_order": {"agree": 25, "disagree": 0, "too_close_to_tell": 3}, "mean_difference": -0.02, "mean_absolute_difference_as_percent_of_the_mean_size": 5.3, "mean_absolute_difference_in_changes_between_members_as_percent_of_their_mean_size": 10.3}, "r²SCAN-D4 against ωB97M-V": {"on_each_member's_sign": {"agree": 7, "disagree": 0, "too_close_to_tell": 1}, "on_each_pair's_order": {"agree": 25, "disagree": 1, "too_close_to_tell": 2}, "mean_difference": -0.0625, "mean_absolute_difference_as_percent_of_the_mean_size": 10.4, "mean_absolute_difference_in_changes_between_members_as_percent_of_their_mean_size": 15.0}, "B2GP-PLYP-D3(BJ) against ωB97M-V": {"on_each_member's_sign": {"agree": 8, "disagree": 0}, "on_each_pair's_order": {"agree": 25, "disagree": 0, "too_close_to_tell": 3}, "mean_difference": 0.0963, "mean_absolute_difference_as_percent_of_the_mean_size": 10.8, "mean_absolute_difference_in_changes_between_members_as_percent_of_their_mean_size": 11.7}, "CCSD(T) against ωB97M-V": {"on_each_member's_sign": {"agree": 3, "disagree": 0}, "on_each_pair's_order": {"agree": 3, "disagree": 0}, "mean_difference": 0.0333, "mean_absolute_difference_as_percent_of_the_mean_size": 8.4, "mean_absolute_difference_in_changes_between_members_as_percent_of_their_mean_size": 5.5}}}, {"quantity": "the threshold at 0 K of dissociative ionisation, in eV", "methods_and_checks": ["A threshold is the least energy that an electron has to bring for the parts at rest, with no barrier or resonance calculated, and a negative one means that the step gives out energy. Single points in PySCF, in a triple-zeta basis with diffuse functions (quadruple zeta for CCSD(T)), on ωB97X-D3(BJ) structures, with a shared spin–orbit shift and, unless the value is vertical, zero-point energy. A member may never have been made. Each ion has the lowest form that any start reached. Other isomers weren't searched for, and may lie lower. The check that follows covers only the members that are marked as within it. On 16 measured thresholds of dissociative ionisation (of halomethanes, three hydrides and three carbonyls), ωB97M-V is off by a mean of 0.25 eV (2.1%), which passes the limit of 3% that was set beforehand, as do its trends."], "members": [{"member": "e⁻ + ScCl3(py) → ScCl2(py)⁺ + Cl + 2 e⁻", "ωB97M-V": 11.01, "PBE0-D3(BJ)": 10.93, "r²SCAN-D4": 11.01, "B2GP-PLYP-D3(BJ)": 11.03}, {"member": "e⁻ + YCl3(py) → YCl2(py)⁺ (rearranged) + Cl + 2 e⁻", "note": "YCl2(py)⁺ has 3 stretched or broken Y–C bonds (4.56, 5.10 Å). So this value isn't comparable with an intact ion's.", "ωB97M-V": 10.86, "PBE0-D3(BJ)": 10.78, "r²SCAN-D4": 10.83, "B2GP-PLYP-D3(BJ)": 10.87}, {"member": "e⁻ + LaCl3(py) → LaCl2(py)⁺ (rearranged) + Cl + 2 e⁻", "note": "LaCl2(py)⁺ has 3 stretched or broken La–C bonds (4.73, 4.75, 5.29 Å). So this value isn't comparable with an intact ion's.", "ωB97M-V": 10.44, "PBE0-D3(BJ)": 10.35, "r²SCAN-D4": 10.37, "B2GP-PLYP-D3(BJ)": 10.45}, {"member": "e⁻ + BCl3(py) → BCl2(py)⁺ + Cl + 2 e⁻", "ωB97M-V": 9.73, "PBE0-D3(BJ)": 9.72, "r²SCAN-D4": 9.73, "B2GP-PLYP-D3(BJ)": 9.65, "CCSD(T)": 9.76}, {"member": "e⁻ + AlCl3(py) → AlCl2(py)⁺ + Cl + 2 e⁻", "ωB97M-V": 10.82, "PBE0-D3(BJ)": 10.79, "r²SCAN-D4": 10.85, "B2GP-PLYP-D3(BJ)": 10.77, "CCSD(T)": 10.85}, {"member": "e⁻ + GaCl3(py) → GaCl2(py)⁺ + Cl + 2 e⁻", "ωB97M-V": 10.52, "PBE0-D3(BJ)": 10.48, "r²SCAN-D4": 10.57, "B2GP-PLYP-D3(BJ)": 10.49}, {"member": "e⁻ + InCl3(py) → InCl2(py)⁺ + Cl + 2 e⁻", "ωB97M-V": 10.49, "PBE0-D3(BJ)": 10.41, "r²SCAN-D4": 10.51, "B2GP-PLYP-D3(BJ)": 10.44}, {"member": "e⁻ + SbCl3(py) → SbCl2(py)⁺ + Cl + 2 e⁻", "ωB97M-V": 9.41, "PBE0-D3(BJ)": 9.39, "r²SCAN-D4": 9.45, "B2GP-PLYP-D3(BJ)": 9.32, "CCSD(T)": 9.38}], "agreement": {"margin": 0.05, "all methods": {"on_each_member's_sign": {"agree": 8, "disagree": 0}, "on_each_pair's_order": {"agree": 24, "disagree": 0, "too_close_to_tell": 4}}, "PBE0-D3(BJ) against ωB97M-V": {"on_each_member's_sign": {"agree": 8, "disagree": 0}, "on_each_pair's_order": {"agree": 25, "disagree": 0, "too_close_to_tell": 3}, "mean_difference": -0.0537, "mean_absolute_difference_as_percent_of_the_mean_size": 0.5, "mean_absolute_difference_in_changes_between_members_as_percent_of_their_mean_size": 5.8}, "r²SCAN-D4 against ωB97M-V": {"on_each_member's_sign": {"agree": 8, "disagree": 0}, "on_each_pair's_order": {"agree": 25, "disagree": 0, "too_close_to_tell": 3}, "mean_difference": 0.005, "mean_absolute_difference_as_percent_of_the_mean_size": 0.3, "mean_absolute_difference_in_changes_between_members_as_percent_of_their_mean_size": 7.2}, "B2GP-PLYP-D3(BJ) against ωB97M-V": {"on_each_member's_sign": {"agree": 8, "disagree": 0}, "on_each_pair's_order": {"agree": 24, "disagree": 0, "too_close_to_tell": 4}, "mean_difference": -0.0325, "mean_absolute_difference_as_percent_of_the_mean_size": 0.4, "mean_absolute_difference_in_changes_between_members_as_percent_of_their_mean_size": 7.9}, "CCSD(T) against ωB97M-V": {"on_each_member's_sign": {"agree": 3, "disagree": 0}, "on_each_pair's_order": {"agree": 3, "disagree": 0}, "mean_difference": 0.01, "mean_absolute_difference_as_percent_of_the_mean_size": 0.3, "mean_absolute_difference_in_changes_between_members_as_percent_of_their_mean_size": 4.3}}}, {"quantity": "the threshold at 0 K of dissociative attachment, with the electron on what remains, in eV", "methods_and_checks": ["A threshold is the least energy that an electron has to bring for the parts at rest, with no barrier or resonance calculated, and a negative one means that the step gives out energy. Single points in PySCF, in a triple-zeta basis with diffuse functions (quadruple zeta for CCSD(T)), on ωB97X-D3(BJ) structures, with a shared spin–orbit shift and, unless the value is vertical, zero-point energy. A member may never have been made. Each ion has the lowest form that any start reached. Other isomers weren't searched for, and may lie lower. Thresholds of attachment aren't checked against measurements."], "members": [{"member": "e⁻ + ScCl3(py) → ScCl2(py)⁻ + Cl", "note": "The singlet of ScCl2(py)⁻ lies too close to its triplet to be sure of its spin.", "ωB97M-V": 3.97, "PBE0-D3(BJ)": 3.84, "r²SCAN-D4": 3.85, "B2GP-PLYP-D3(BJ)": 4.22}, {"member": "e⁻ + YCl3(py) → YCl2(py)⁻ + Cl", "ωB97M-V": 3.24, "PBE0-D3(BJ)": 3.26, "r²SCAN-D4": 3.27, "B2GP-PLYP-D3(BJ)": 3.3}, {"member": "e⁻ + LaCl3(py) → LaCl2(py)⁻ + Cl", "ωB97M-V": 3.17, "PBE0-D3(BJ)": 3.2, "r²SCAN-D4": 3.22, "B2GP-PLYP-D3(BJ)": 3.21}, {"member": "e⁻ + BCl3(py) → BCl2(py)⁻ + Cl", "ωB97M-V": 2.9, "PBE0-D3(BJ)": 2.82, "r²SCAN-D4": 2.77, "B2GP-PLYP-D3(BJ)": 2.86, "CCSD(T)": 2.81}, {"member": "e⁻ + AlCl3(py) → AlCl2(py)⁻ (as loosely held pieces) + Cl", "note": "AlCl2(py)⁻ has 1 stretched or broken Al–N bond (7.51 Å). Without the long bond, its pieces are AlCl2 (Hirshfeld charge -0.87) and C5H5N (Hirshfeld charge -0.13). So this value isn't comparable with an intact ion's. The methods disagree on the spin of AlCl2(py)⁻: the triplet is lower in r²SCAN-D4, by up to 0.15 eV. The relaxed AlCl2(py)⁻ is taken as the singlet in every method.", "ωB97M-V": 3.93, "PBE0-D3(BJ)": 3.96, "r²SCAN-D4": 4.15, "B2GP-PLYP-D3(BJ)": 4.05, "CCSD(T)": 3.98}, {"member": "e⁻ + GaCl3(py) → GaCl2(py)⁻ (as loosely held pieces) + Cl", "note": "GaCl2(py)⁻ has 1 stretched or broken Ga–N bond (7.50 Å). Without the long bond, its pieces are GaCl2 (Hirshfeld charge -0.86) and C5H5N (Hirshfeld charge -0.14). So this value isn't comparable with an intact ion's.", "ωB97M-V": 2.04, "PBE0-D3(BJ)": 2.12, "r²SCAN-D4": 2.2, "B2GP-PLYP-D3(BJ)": 2.21}, {"member": "e⁻ + InCl3(py) → InCl2(py)⁻ (as loosely held pieces) + Cl", "note": "InCl2(py)⁻ has 1 stretched or broken In–N bond (7.57 Å). Without the long bond, its pieces are InCl2 (Hirshfeld charge -0.85) and C5H5N (Hirshfeld charge -0.15). So this value isn't comparable with an intact ion's.", "ωB97M-V": 1.36, "PBE0-D3(BJ)": 1.33, "r²SCAN-D4": 1.39, "B2GP-PLYP-D3(BJ)": 1.3}, {"member": "e⁻ + SbCl3(py) → SbCl2(py)⁻ (as loosely held pieces) + Cl", "note": "SbCl2(py)⁻ has 1 stretched or broken Sb–N bond (6.59 Å). Without the long bond, its pieces are SbCl2 (Hirshfeld charge -0.85) and C5H5N (Hirshfeld charge -0.15). So this value isn't comparable with an intact ion's.", "ωB97M-V": 1.56, "PBE0-D3(BJ)": 1.67, "r²SCAN-D4": 1.76, "B2GP-PLYP-D3(BJ)": 1.64, "CCSD(T)": 1.55}], "agreement": {"margin": 0.05, "all methods": {"on_each_member's_sign": {"agree": 8, "disagree": 0}, "on_each_pair's_order": {"agree": 26, "disagree": 1, "too_close_to_tell": 1}}, "PBE0-D3(BJ) against ωB97M-V": {"on_each_member's_sign": {"agree": 8, "disagree": 0}, "on_each_pair's_order": {"agree": 27, "disagree": 0, "too_close_to_tell": 1}, "mean_difference": 0.00375, "mean_absolute_difference_as_percent_of_the_mean_size": 2.3, "mean_absolute_difference_in_changes_between_members_as_percent_of_their_mean_size": 7.9}, "r²SCAN-D4 against ωB97M-V": {"on_each_member's_sign": {"agree": 8, "disagree": 0}, "on_each_pair's_order": {"agree": 26, "disagree": 0, "too_close_to_tell": 2}, "mean_difference": 0.055, "mean_absolute_difference_as_percent_of_the_mean_size": 4.2, "mean_absolute_difference_in_changes_between_members_as_percent_of_their_mean_size": 13.1}, "B2GP-PLYP-D3(BJ) against ωB97M-V": {"on_each_member's_sign": {"agree": 8, "disagree": 0}, "on_each_pair's_order": {"agree": 27, "disagree": 0, "too_close_to_tell": 1}, "mean_difference": 0.0775, "mean_absolute_difference_as_percent_of_the_mean_size": 3.7, "mean_absolute_difference_in_changes_between_members_as_percent_of_their_mean_size": 10.2}, "CCSD(T) against ωB97M-V": {"on_each_member's_sign": {"agree": 3, "disagree": 0}, "on_each_pair's_order": {"agree": 3, "disagree": 0}, "mean_difference": -0.0167, "mean_absolute_difference_as_percent_of_the_mean_size": 1.8, "mean_absolute_difference_in_changes_between_members_as_percent_of_their_mean_size": 5.9}}}]}